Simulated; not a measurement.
{"formula": "C9H12N6OS", "space_group": "P-1", "property": "band gap", "method": {"name": "HSE06, without phonons or spin–orbit coupling, but for the values that name the coupling", "program": "dft", "known_error": "In our tests on crystals of molecules or rare-gas atoms, HSE06's gap was 2 to 4.6 eV narrower than our G₀W₀'s and 3.8 narrower than one measured band gap, though 0.3 above one edge of absorption."}, "notes": ["Coordinates of k are in the reciprocal axes of the conventional cell."], "values": {"band_gap_eV": 4.26, "gap_type": "indirect", "valence_top_at": "zone-boundary point k = (0, 0.5, 0.5)", "conduction_bottom_at": "zone-boundary point k = (0, 0, 0.5)", "least_direct_gap_eV": 4.29, "least_direct_gap_at": "zone-boundary point k = (0, 0, 0.5)", "band_gap_with_spin_orbit_eV": 4.26}, "structure": {"cell": {"a": 7.56, "b": 7.814, "c": 9.572, "alpha": 74.82, "beta": 84.62, "gamma": 89.64}, "sites": [["C", "2i", 0.0836, 0.3957, 0.3244], ["C", "2i", 0.1211, 0.3494, 0.7508], ["C", "2i", 0.1449, 0.6459, 0.8225], ["C", "2i", 0.1684, 0.6466, 0.3652], ["C", "2i", 0.1937, 0.196, 0.9721], ["C", "2i", 0.2433, 0.3752, 0.3875], ["C", "2i", 0.2438, 0.4916, 0.7812], ["C", "2i", 0.2685, 0.7918, 0.835], ["C", "2i", 0.3405, 0.2131, 0.4286], ["H", "2i", 0.0288, 0.1636, 0.2885], ["H", "2i", 0.0661, 0.5936, 0.9276], ["H", "2i", 0.1108, 0.9593, 0.1082], ["H", "2i", 0.1631, 0.7836, 0.3692], ["H", "2i", 0.1919, 0.2936, 0.6682], ["H", "2i", 0.1912, 0.9026, 0.8556], ["H", "2i", 0.2746, 0.0732, 0.1722], ["H", "2i", 0.3387, 0.5433, 0.6866], ["H", "2i", 0.3556, 0.8399, 0.7347], ["H", "2i", 0.3483, 0.7439, 0.9259], ["H", "2i", 0.4473, 0.8949, 0.4589], ["H", "2i", 0.487, 0.6733, 0.4658], ["O", "2i", 0.2975, 0.0781, 0.3895], ["N", "2i", 0.0272, 0.719, 0.7099], ["N", "2i", 0.0385, 0.5687, 0.3094], ["N", "2i", 0.0749, 0.2093, 0.8812], ["N", "2i", 0.2009, 0.0627, 0.0916], ["N", "2i", 0.2916, 0.5345, 0.4127], ["N", "2i", 0.4743, 0.2135, 0.5109], ["S", "2i", 0.3621, 0.3645, 0.9294]], "relaxed_in": "r²SCAN+rVV10", "starting_structure": "a measured one from the Crystallography Open Database"}, "ground_state": {"method": "r²SCAN+rVV10", "program": "dft", "energy_above_hull_meV_per_atom": 146, "band_gap_eV": 3.45, "magnetic_order": "none"}, "notes_on_the_results": {"notes": ["Spin–orbit coupling doesn't change the gap in r²SCAN on this structure, and so is taken not to change HSE06's."]}, "run_times": {"this_property": ["HSE06 single point with band energies (58 atoms, 12 k-points, bands at 6 k-points): 57 s on 16 vCPUs (Intel Xeon).", "r²SCAN single point, 2 runs (58 atoms): 5 s (18 k-points) and 33 s (75 k-points) on 16 vCPUs.", "r²SCAN single point with band energies, 2 runs (58 atoms, 18 k-points): 15 s (bands at 29 k-points) and 27 s (bands at 108 k-points) on 16 vCPUs (Intel Xeon).", "r²SCAN+SOC single point with band energies (58 atoms, 18 k-points, with a search for the band edges over many further k-points): 31 s on 16 vCPUs (Intel Xeon).", "Together these used 45 vCPU-minutes.", "Of these, the runs added for a study of the band edges with spin–orbit coupling (methods run: r²SCAN, r²SCAN+SOC) used 30 vCPU-minutes.", "A calculation may also rest on runs that weren't added for it."]}}